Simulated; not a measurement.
{"formula": "Y2ZrCo9", "space_group": "R-3m", "property": "orbital make-up of the electronic states", "method": {"name": "r²SCAN, with Löwdin's projections of the states", "program": "our DFT code", "known_error": "In our tests on 61 crystals, our DFT code and VASP agreed within 0.05 eV on a centre and 1 point on a share nine times in ten, but another choice of orbitals often changes a share by 10 to 60% of itself, and typically moves a centre by 0.1 eV, or by 0.3 for an early metal's d and 0.7 for a metal's p."}, "notes": ["Our DFT code projects the states on free atoms' orbitals, made orthogonal by Löwdin's method, and our own script averages over energy, so counts and shares are approximate.", "A shell's centre is the mean energy of the middle 80% of its filled states, over all its element's atoms, and its marks are the means around their 10% and 90% points. Its count includes its share of the bonds, so a formally empty shell has one too.", "Energies are from the Fermi level, and states are counted down to −12 eV, or −17 for Y 4d and Zr 4d. A shell may have gaps between its marks, so its centre is a mean and needn't be a level. Weight in a distant band can pull a mark far out, and the centre too.", "Densities of states are of both spins, and are converged to about 5%, except beside narrow peaks and in dips. Those at the Fermi level are averaged over about 0.1 eV, so beside a steep edge they take in its tail.", "The rest of the states lies in shells that aren't named, such as most elements' outer s, or in no orbital, as between the atoms. Most metals' empty p shells aren't projected on, so their neighbours' counts and shares take in part of that weight.", "The d shell of Y is wide enough to take in part of the neighbours' states, so its weight in the filled states and at the Fermi level can be too high.", "The remaining notes are on the crystal's structure and ground state.", "r²SCAN puts the magnetic metals Cr, Fe and Co too low in energy beside many of their compounds, so one that has been made can seem unstable, most of all where that element is among its competing phases.", "r²SCAN can give a metal moments that are too large, or that the real one lacks, and can choose the wrong order."], "values": {"filled_shells": {"Y 4d": {"electrons_per_atom": 2.4, "centre_eV": -2.47, "lower_mark_eV": -4.7, "upper_mark_eV": -0.7}, "Zr 4d": {"electrons_per_atom": 3.1, "centre_eV": -2.56, "lower_mark_eV": -4.9, "upper_mark_eV": -0.4}, "Co 3d": {"electrons_per_atom": 7.8, "centre_eV": -2.56, "lower_mark_eV": -4.3, "upper_mark_eV": -0.9}}, "states_at_the_fermi_level_per_eV_per_atom": 1.14, "mean_states_per_eV_per_atom_in_ranges_from_the_fermi_level": {"−1.5 to 0 eV": 1.04, "−0.3 to 0 eV": 1.0, "0 to 0.3 eV": 0.96, "0 to 1.5 eV": 1.02}, "shares_at_the_fermi_level_percent": {"Co 3d": 77, "Zr 4d": 7, "Y 4d": 6, "the rest": 10}, "states_at_the_fermi_level_per_eV_per_atom_of_its_element": {"Y 4d": 0.4, "Zr 4d": 0.95, "Co 3d": 1.16}}, "structure": {"cell": {"a": 4.92, "c": 24.335}, "sites": [["Y", "6c", 0, 0, 0.141], ["Zr", "3a", 0, 0, 0], ["Co", "3b", 0, 0, 0.5], ["Co", "6c", 0, 0, 0.3294], ["Co", "18h", 0.1714, 0.8286, 0.2535]], "relaxed_in": "r²SCAN", "starting_structure": "a calculated one from the Alexandria database"}, "ground_state": {"method": "r²SCAN", "program": "our DFT code", "energy_above_hull_meV_per_atom": 87, "magnetic_order": "ferromagnetic"}, "notes_on_the_results": {"notes": ["Within 1.5 eV of the Fermi level the density of states, per eV and atom and averaged over about 0.1 eV, is highest (1.67) at −1.40 eV. Within 1.5 eV of the Fermi level it is lowest (0.72) at −0.80 eV."]}, "run_times": {"this_property": ["Our DFT code, r²SCAN single point with density of states (12 atoms, 9×9×9 k-mesh, 16×16×16 k-mesh for the density of states, spin-polarised): 1.7 min on 16 vCPUs (Intel Xeon)."]}}